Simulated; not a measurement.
{"material": "amorphous SiO₂/largely crystalline HfO₂ with an oxide layer of 75% Zr and 25% Y", "family": "dipole layers between amorphous silica and largely crystalline hafnia", "design": {"dopant": "Y", "codopant": "Zr", "share": 75}, "added_cations_1e14_per_cm2": {"Y": 1.81, "Zr": 5.44}, "method": "Learned potentials made this structure. NEP89 quenched the two films, and PET-MAD relaxed them, and then, with every mass set to 25 u, melted the middle of the stack at 5000 K, held it at 3200 K for 4.5 ps, cooled it to 1400 K in 9 ps and then to 100 K, and relaxed it. r²SCAN at 500 eV (PAW, Γ point, dipole correction) then relaxed it for up to 12 steps, towards 0.12 eV/Å. Atoms tagged 0 stayed where the potentials put them, and those tagged 2 moved as one body. The undoped stacks' and crystalline oxides' values were calculated beforehand in the DFT code, with the same PAW files. A threshold shift is the vacuum step of a blank, which is the same stack with a layer of HfO₂, less this stack's.", "check_against_measurements": "This method missed its check: for six elements, differences between mean shifts were 0.32 V off, where 0.25 was allowed and predicting no change gives 0.44. That supports a large change's direction, and not its size. The other quantities are unchecked. Measured with Y alone, in other stacks: −0.14 V for 0.1 nm of its oxide, and −0.22 V for 0.7 nm (Zheng et al., IEEE Transactions on Electron Devices, 2022). No measured shift was compared for Zr.", "limits": "There is no silicon channel, gate metal or fixed charge, and the layer was put at the interface by hand. The potentials have no explicit long-range electrostatics. PET-MAD's energies favour large dipoles more than r²SCAN's do, so it probably exaggerates differences between layers. The slab's free faces can set its gap. The melt's height is fixed by an assumed volume for each oxide, which the added thickness mostly repeats.", "note": "This is one small glass. Its step scatters from glass to glass by 0.6 to 1.2 V, depending on the layer, so only the mean of many is a prediction. A state's shares are as the DFT code divides it among the atoms, and another division would give other shares.", "zero_of_the_shifts": "The blank only adds HfO₂ to HfO₂, which should shift nothing, yet its vacuum step lies 0.26 ± 0.05 V from that of the stack with no layer, for an unknown cause. So the zero of these shifts is unsure by about that much, and those from the blank were mostly more negative than the measured ones. This layer's mean shift is negative from the blank and positive from the stack with no layer, so the calculation doesn't show which way it moves a threshold.", "threshold_shift_of_all_cells_V": {"mean": -0.12, "standard_error": 0.061, "cells": 127, "mean_from_the_stack_with_no_layer": 0.141}, "r2SCAN": {"vacuum_step_hafnia_less_silica_eV": -0.687, "slab_gap_eV": 3.652, "highest_filled_state_shares": {"O": 0.96, "Si": 0.0, "Hf": 0.04, "Y": 0.0, "Zr": 0.0}, "lowest_empty_state_shares": {"O": 0.34, "Si": 0.01, "Hf": 0.07, "Y": 0.01, "Zr": 0.57}, "threshold_shift_V": -0.367, "largest_force_left_eV_per_angstrom": 0.095, "dopants": {"Y": {"effective_coordination_number": 4.99, "oxygen_bond_angstrom": 2.237, "share_of_its_oxygens_on_Si": 0.27, "share_of_its_oxygens_on_Hf": 0.82}, "Zr": {"effective_coordination_number": 4.76, "oxygen_bond_angstrom": 2.052, "share_of_its_oxygens_on_Si": 0.19, "share_of_its_oxygens_on_Hf": 0.78}}, "Si_O_Si_bridges": 43, "oxygens_on_one_Si": 10, "O_O_bonds": 0}, "structure_from_the_learned_potentials": {"cell_angstrom": [10.5, 10.5, 29.0], "elements": "O Si O O O Si Si Si Si O O Si O O Si O O Si O O O Si O O O O O Si Si Si O O O O O Si O Si O Si O O O Si Si O O O Si Si O O Si O Si O O O O O O Si O O Si O O O O O O Si Hf O O Hf O Hf O Hf O O Hf O Hf O O O O O Hf Hf Hf O O Hf O O O Hf O Hf O Hf O O O O Hf Hf Hf Hf O Hf O O O Hf O O O O O Hf O Hf O O O O Hf O O O O Hf O O O O O Hf O O O O O O Y O Zr O Zr O O Zr O Zr O O O O O Zr O Y Zr", "tags": "00010110100001111010110111100011010001011100000110011110100001100101011122221121112222111111222122112222111122111222211221212211111221112122221111111111111111111111111", "positions_angstrom": [[9.705, 2.914, 5.196], [5.353, 4.503, 6.607], [2.316, 9.972, 5.721], [6.216, 3.576, 10.487], [0.91, 6.389, 7.537], [9.3, 6.433, 11.709], [6.616, 9.683, 10.959], [0.956, 6.766, 5.938], [1.251, 8.306, 11.03], [6.154, 0.969, 7.803], [7.594, 1.298, 5.634], [10.492, 2.656, 8.347], [0.578, 3.699, 7.251], [7.504, 8.56, 10.209], [4.935, 2.676, 11.001], [1.881, 7.363, 9.927], [9.736, 0.42, 9.827], [9.18, 1.547, 5.973], [5.475, 10.01, 9.872], [6.654, 5.392, 6.228], [1.306, 3.378, 11.633], [1.109, 10.14, 13.006], [1.204, 1.643, 8.725], [2.006, 0.932, 12.834], [8.32, 6.803, 12.928], [6.401, 7.166, 15.896], [9.827, 4.907, 11.956], [7.882, 5.614, 7.233], [3.874, 9.891, 6.258], [2.011, 6.292, 8.723], [10.361, 7.634, 11.463], [6.195, 6.249, 9.786], [5.508, 2.968, 6.09], [2.254, 5.692, 12.289], [10.183, 0.298, 5.623], [0.75, 9.684, 6.186], [4.953, 0.424, 5.555], [7.545, 7.126, 9.499], [9.308, 1.839, 7.571], [2.405, 4.534, 11.185], [7.654, 0.425, 11.356], [3.799, 3.761, 11.39], [0.666, 5.363, 5.114], [6.073, 1.426, 6.237], [3.725, 6.947, 6.42], [9.153, 5.271, 6.389], [5.13, 4.514, 8.228], [2.14, 4.916, 9.604], [10.219, 3.522, 11.248], [10.303, 4.247, 5.93], [4.221, 5.457, 5.963], [10.005, 3.467, 9.65], [0.701, 0.126, 9.143], [8.074, 0.96, 14.349], [6.302, 4.68, 9.325], [3.804, 10.355, 7.822], [9.454, 2.237, 11.857], [2.442, 7.147, 5.484], [4.506, 8.368, 6.183], [0.769, 9.697, 7.82], [0.193, 8.203, 5.721], [5.214, 6.165, 15.23], [6.029, 9.451, 12.435], [7.91, 7.113, 7.884], [4.909, 0.551, 8.772], [1.842, 8.717, 12.534], [7.689, 4.542, 8.454], [4.423, 1.8, 9.708], [3.37, 6.848, 8.016], [1.407, 9.789, 10.329], [8.692, 6.284, 10.229], [9.252, 0.706, 11.348], [0.847, 6.57, 23.447], [0.838, 2.568, 21.879], [0.847, 5.093, 22.063], [4.345, 1.316, 23.459], [2.035, 1.16, 19.519], [4.573, 1.317, 16.984], [2.596, 5.42, 23.879], [0.767, 2.695, 19.702], [8.741, 4.676, 15.066], [6.03, 4.825, 14.875], [6.094, 3.979, 22.353], [6.097, 0.168, 23.886], [0.843, 1.313, 23.459], [7.843, 10.347, 22.065], [7.365, 1.721, 19.236], [4.71, 1.392, 19.135], [2.638, 9.053, 20.172], [4.323, 5.901, 16.592], [2.208, 6.441, 14.18], [4.323, 3.235, 19.701], [7.845, 6.569, 23.45], [4.341, 7.817, 21.872], [0.845, 10.348, 22.058], [8.941, 6.781, 14.816], [2.594, 2.61, 23.833], [7.84, 2.569, 21.873], [0.671, 9.818, 17.348], [6.929, 9.156, 16.332], [6.097, 7.859, 23.827], [7.844, 1.318, 23.458], [4.346, 10.344, 22.07], [2.595, 3.978, 22.357], [9.638, 3.816, 20.211], [3.062, 1.145, 15.604], [6.018, 10.241, 17.827], [9.773, 6.24, 16.918], [6.094, 9.231, 22.355], [9.594, 9.234, 22.343], [4.526, 9.908, 19.427], [10.271, 4.132, 16.321], [6.486, 4.22, 17.662], [4.345, 6.564, 23.454], [2.588, 7.862, 23.824], [9.587, 2.614, 23.835], [7.84, 7.819, 21.864], [0.861, 10.099, 19.319], [6.303, 9.582, 20.263], [9.596, 5.424, 23.877], [4.344, 5.093, 22.064], [8.029, 5.793, 19.219], [9.595, 7.864, 23.814], [3.246, 6.967, 19.988], [4.341, 2.565, 21.874], [2.593, 9.23, 22.349], [1.878, 4.742, 15.451], [9.633, 8.951, 19.83], [3.528, 10.07, 17.618], [9.954, 1.02, 19.472], [7.864, 3.596, 19.262], [9.596, 0.17, 23.875], [6.095, 5.418, 23.878], [4.625, 7.861, 18.962], [6.091, 3.97, 20.264], [7.906, 10.408, 19.145], [2.59, 0.167, 23.878], [5.892, 2.026, 15.629], [7.844, 5.096, 22.062], [0.847, 7.818, 21.861], [6.092, 2.61, 23.828], [9.593, 3.981, 22.358], [8.812, 3.278, 17.351], [5.556, 9.97, 15.145], [4.248, 6.586, 14.055], [3.763, 3.166, 17.647], [2.471, 3.814, 20.265], [10.093, 10.278, 12.385], [6.052, 6.328, 18.216], [2.456, 7.875, 15.57], [2.745, 4.998, 17.53], [0.133, 2.281, 15.356], [9.535, 0.345, 15.508], [0.236, 6.741, 14.247], [0.776, 10.038, 14.622], [9.271, 7.124, 18.655], [1.008, 3.816, 17.936], [6.225, 0.58, 13.62], [4.173, 5.35, 19.133], [5.301, 1.86, 12.349], [8.419, 0.078, 17.121], [8.657, 8.803, 15.259], [1.856, 6.526, 18.68], [7.133, 3.582, 15.927], [7.671, 8.128, 18.063], [2.026, 2.47, 14.242], [2.261, 9.678, 16.128]]}, "structure_after_r2SCAN": {"cell_angstrom": [10.5, 10.5, 29.0], "elements": "O Si O O O Si Si Si Si O O Si O O Si O O Si O O O Si O O O O O Si Si Si O O O O O Si O Si O Si O O O Si Si O O O Si Si O O Si O Si O O O O O O Si O O Si O O O O O O Si Hf O O Hf O Hf O Hf O O Hf O Hf O O O O O Hf Hf Hf O O Hf O O O Hf O Hf O Hf O O O O Hf Hf Hf Hf O Hf O O O Hf O O O O O Hf O Hf O O O O Hf O O O O Hf O O O O O Hf O O O O O O Y O Zr O Zr O O Zr O Zr O O O O O Zr O Y Zr", "tags": "00010110100001111010110111100011010001011100000110011110100001100101011122221121112222111111222122112222111122111222211221212211111221112122221111111111111111111111111", "positions_angstrom": [[9.705, 2.914, 5.196], [5.353, 4.503, 6.607], [2.316, 9.972, 5.721], [6.232, 3.528, 10.447], [0.91, 6.389, 7.537], [9.38, 6.458, 11.632], [6.621, 9.659, 10.99], [0.956, 6.766, 5.938], [1.286, 8.324, 10.988], [6.154, 0.969, 7.803], [7.594, 1.298, 5.634], [10.492, 2.656, 8.347], [0.578, 3.699, 7.251], [7.499, 8.545, 10.224], [4.927, 2.664, 10.93], [1.89, 7.35, 9.913], [9.762, 0.39, 9.882], [9.18, 1.547, 5.973], [5.522, 10.059, 9.884], [6.654, 5.392, 6.228], [1.352, 3.324, 11.52], [1.263, 10.118, 12.994], [1.204, 1.643, 8.725], [2.18, 0.87, 12.726], [8.402, 6.763, 12.853], [6.649, 7.031, 15.572], [9.96, 4.953, 11.863], [7.882, 5.614, 7.233], [3.874, 9.891, 6.258], [2.011, 6.292, 8.723], [10.349, 7.743, 11.388], [6.231, 6.224, 9.815], [5.508, 2.968, 6.09], [2.295, 5.719, 12.082], [10.183, 0.298, 5.623], [0.75, 9.684, 6.186], [4.953, 0.424, 5.555], [7.563, 7.118, 9.5], [9.308, 1.839, 7.571], [2.422, 4.496, 11.076], [7.711, 0.372, 11.471], [3.823, 3.761, 11.339], [0.666, 5.363, 5.114], [6.073, 1.426, 6.237], [3.725, 6.947, 6.42], [9.153, 5.271, 6.389], [5.13, 4.514, 8.228], [2.152, 4.873, 9.503], [10.264, 3.529, 11.212], [10.303, 4.247, 5.93], [4.221, 5.457, 5.963], [9.984, 3.47, 9.625], [0.713, 0.129, 9.141], [8.139, 1.375, 14.293], [6.309, 4.669, 9.32], [3.804, 10.355, 7.822], [9.447, 2.281, 11.829], [2.442, 7.147, 5.484], [4.506, 8.368, 6.183], [0.769, 9.697, 7.82], [0.193, 8.203, 5.721], [5.503, 5.974, 14.877], [5.986, 9.463, 12.438], [7.91, 7.113, 7.884], [4.909, 0.551, 8.772], [1.921, 8.697, 12.46], [7.689, 4.542, 8.454], [4.375, 1.81, 9.65], [3.37, 6.848, 8.016], [1.462, 9.806, 10.302], [8.76, 6.294, 10.16], [9.303, 0.726, 11.398], [1.18, 6.288, 23.121], [1.172, 2.286, 21.553], [1.18, 4.812, 21.737], [4.678, 1.034, 23.133], [2.329, 0.901, 19.149], [4.866, 1.032, 16.676], [2.93, 5.138, 23.553], [1.089, 2.459, 19.36], [9.02, 4.618, 14.818], [6.377, 4.69, 14.466], [6.428, 3.698, 22.027], [6.43, -0.114, 23.559], [1.177, 1.031, 23.133], [8.176, 10.065, 21.739], [7.667, 1.523, 18.931], [5.002, 1.14, 18.816], [3.003, 8.792, 19.892], [4.647, 5.644, 16.248], [2.447, 6.328, 13.995], [4.67, 2.982, 19.377], [8.179, 6.287, 23.124], [4.675, 7.535, 21.545], [1.178, 10.066, 21.731], [9.199, 6.728, 14.67], [2.927, 2.328, 23.507], [8.174, 2.288, 21.547], [1.008, 9.14, 17.442], [7.199, 8.989, 16.083], [6.431, 7.578, 23.501], [8.178, 1.036, 23.131], [4.679, 10.063, 21.744], [2.928, 3.696, 22.031], [9.954, 3.562, 19.864], [3.206, 0.883, 15.5], [6.414, 10.066, 17.598], [10.104, 6.119, 16.649], [6.428, 8.949, 22.029], [9.927, 8.952, 22.017], [4.875, 9.665, 19.147], [10.554, 3.98, 16.015], [6.826, 3.969, 17.256], [4.679, 6.282, 23.128], [2.922, 7.58, 23.498], [9.921, 2.332, 23.509], [8.174, 7.537, 21.538], [1.156, 9.827, 19.275], [6.647, 9.336, 19.963], [9.929, 5.143, 23.551], [4.678, 4.811, 21.738], [8.364, 5.58, 18.851], [9.929, 7.583, 23.488], [3.645, 6.698, 19.675], [4.675, 2.284, 21.548], [2.927, 8.949, 22.023], [2.15, 4.604, 15.176], [9.873, 8.736, 19.692], [3.931, 9.76, 17.328], [10.254, 0.783, 19.215], [8.189, 3.382, 18.872], [9.93, -0.112, 23.549], [6.429, 5.136, 23.552], [5.006, 7.613, 18.652], [6.441, 3.724, 19.925], [8.252, 10.232, 18.884], [2.924, -0.114, 23.552], [5.81, 2.068, 15.176], [8.178, 4.815, 21.736], [1.181, 7.537, 21.534], [6.425, 2.329, 23.502], [9.926, 3.7, 22.032], [9.116, 3.01, 16.946], [5.797, 10.031, 15.095], [4.481, 6.376, 13.735], [4.061, 2.929, 17.346], [2.808, 3.553, 19.933], [10.176, 10.4, 12.523], [6.385, 6.074, 17.834], [2.801, 7.753, 15.319], [3.077, 4.744, 17.249], [0.442, 2.196, 15.008], [9.661, 0.401, 15.152], [0.467, 6.728, 14.048], [0.961, 9.946, 14.599], [9.608, 6.967, 18.395], [1.306, 3.599, 17.608], [6.327, 0.682, 13.53], [4.548, 5.099, 18.808], [5.255, 1.83, 12.267], [8.792, -0.051, 16.834], [8.809, 8.847, 14.86], [2.237, 6.253, 18.401], [7.426, 3.358, 15.468], [8.036, 7.945, 17.713], [2.477, 2.361, 14.141], [2.423, 9.437, 16.083]]}, "run_times": ["melt and quench of 2 cells with the learned potential PET-MAD, 64 runs (167 atoms): 2,131 to 6,857 s each on 4 vCPUs (AMD EPYC, Intel Xeon).", "r²SCAN relaxation, 127 runs (167 atoms): 118 to 1,053 s each on 16 vCPUs (AMD EPYC, Intel Xeon).", "HSE06 single point, 4 runs (167 atoms): 379 to 1,100 s each on 16 vCPUs (AMD EPYC)."]}